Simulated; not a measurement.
{"formula": "TlBaScF6", "space_group": "P312", "property": "effective masses", "method": {"name": "r²SCAN without spin–orbit coupling or phonons, as the bare bands' conductivity masses, averaged over each edge's carriers at 300 K", "program": "The DFT code and BoltzTraP2 26.3.1"}, "notes": ["A carrier's mass is the harmonic mean over directions.", "The distance to the next band is the least at one k-point, among the states within 0.1 eV of the edge.", "Spin–orbit coupling on its heavy atoms can change the masses markedly.", "Coordinates of k are in the reciprocal axes of the conventional cell.", "The remaining notes are on the crystal's structure and ground state.", "The gap of a halide in r²SCAN is typically 25 to 35% too narrow, by our tests.", "With spin–orbit coupling a gap in r²SCAN is usually too narrow, so it needn't be nearer the real one than the gap without."], "caution": "Some of these results are doubtful; see the notes after them.", "structure": {"cell": {"a": 6.236, "c": 5.212}, "sites": [["Tl", "1a", 0, 0, 0], ["Ba", "1d", "1/3", "2/3", 0.5], ["Sc", "1e", "2/3", "1/3", 0], ["F", "6l", 0.4142, 0.0516, 0.7788]], "relaxed_in": "r²SCAN", "starting_structure": "a calculated one from the Alexandria database"}, "values": {"electron_mass_mₑ": 1.1, "electron_masses_by_direction_mₑ": {"in the ab plane": 2.3, "along c": 0.55}, "electron_density_of_states_mass_mₑ": 1.4, "effective_density_of_conduction_states_at_300_K_per_cm3": 4.1e+19, "conduction_bottom_at": "A", "distance_to_the_next_conduction_band_eV": 1.1, "hole_mass_mₑ": 9.1, "hole_masses_by_direction_mₑ": {"in the ab plane": 9.0, "along c": 9.4}, "hole_density_of_states_mass_mₑ": 11, "effective_density_of_valence_states_at_300_K_per_cm3": 8.7e+20, "valence_top_at": "near k = (0.67, −0.33, 0.41)", "distance_to_the_next_valence_band_eV": 1.58}, "ground_state": {"method": "r²SCAN", "program": "dft", "energy_above_hull_meV_per_atom": 98, "magnetic_order": "none"}, "notes_on_the_results": {"on_the_method": {"known_error": "We have no test on bands as narrow as its holes', whose masses depend strongly on the functional, and whose real carriers often hop as small polarons."}}, "run_times": {"this_property": ["r²SCAN single point with band energies, 3 runs (9 atoms, 80 k-points): from 7 s (bands at 1 k-point) to 17 s (bands at 44 k-points) on 4 vCPUs (Intel Xeon), summing to 38 s.", "r²SCAN single point with band energies, 3 runs (9 atoms, 80 k-points): from 6 s (bands at 220 k-points) to 20 s (bands at 320 k-points) on 16 vCPUs, summing to 41 s.", "BoltzTraP2, band interpolation and Boltzmann transport (9 atoms, 2 bands, 335 irreducible k-points): 3 s on 4 vCPUs (AMD EPYC).", "Together these used 14 vCPU-minutes."]}}